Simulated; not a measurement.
{"film": "amorphous GeSe₂", "guest": "W", "charge": "+1", "method": "Plane-wave PAW DFT in our DFT code, at Γ, in fixed periodic cells with one added atom of the guest. Many starts were proposed by a learned potential, and r²SCAN found every structure here, with a cutoff of 330 eV, coarse grids and a held total spin. Energies are single points at those structures, with a free spin and the program's search for lower electronic states, in r²SCAN, r²SCAN+rVV10 and PBEsol at 570 eV, and in HSE06 and DD-PBE0 at 510 eV. (The cutoffs are smooth, and the program's warnings quote their upper ends, 10% higher.) Another method may prefer another site, spin or path than r²SCAN's. DD-PBE0 is PBE0 with 1/ε∞ of exact exchange, here 0.18. A full shell with a wide gap was tested for a magnetic state only in r²SCAN. There is no spin–orbit coupling, and no thermal or zero-point term. A cell's highest filled and lowest empty Kohn–Sham levels are given where they lie at the guest, shifted for its images, which can put them outside the gap.", "cells": "The film is modelled by 6 periodic cells, with no surface, which were chosen from 10 for a low energy and a wide gap. First a learned NEP potential quenched them from the melt at a median rate of about 0.5 K/ps under 0.3 GPa, and the learned PET-MAD-S 1.6 annealed those. r²SCAN, in an earlier build of our DFT code, then aged each by keeping whichever of over 100 local disturbances lowered it, and r²SCAN+rVV10 relaxed it to zero stress. This record uses 3 of them. ", "check_against_measurements": "This film and charge haven't been checked. In the method's main check, which it missed, singly charged ions' barriers in SiO₂ and As₂Se₃ were about a quarter too low. Six looser comparisons were from 56% too low to 31% too high, and four disputed or doubtful measurements were missed by factors of 2 to 9.", "known_errors": "Cells' barriers scatter by a median 21% of their mean. A missed chain leaves a barrier too high, and a missed site too low. Searched twice as hard from another seed, 11 barriers under 2.8 eV moved by a mean of 7% (37% at worst). Higher ones are usually too high: 11 moved by a mean of 12% (39% at worst), mostly downwards. The RPA, at r²SCAN's structures, differed from 113 full shells' barriers by a mean of 4%, and VASP's r²SCAN from 14 barriers by 1%. In cells four times as large, 9 barriers at charge +1 moved by a mean of 1.4%, and 3 other saddles weren't found again. Real films have rarer and deeper traps, and other defects, than a few small cells do.", "film_alone": {"atoms_in_a_cell": {"Ge": 34, "Se": 68}, "density_g_per_cm3": 4.15, "r²SCAN_permittivity_at_Γ_as_a_median_of_three_cells": {"static": 7.86, "optical": 5.7}, "flaws_summed_over_these_cells": {"Ge with 2 bonds": 5, "Ge with 3 bonds": 3, "Se with 3 bonds": 4, "Se with 1 bonds": 1}}, "definitions": "A cell's barrier is the highest top on the lowest chain of hops found that takes the guest from its lowest site to a site at least 10 Å away, and counts from the lowest site. The search, in r²SCAN, pulled the guest from the low sites in many directions, ran elastic bands between some of them, converged the saddles that mattered, and relaxed to both sides of each. The other methods were run only at the first site and r²SCAN's one or two highest tops, so they can miss their own highest. It's that atom's own barrier, with no field and no other defect. The charge is the whole cell's, and the barrier has no correction for its images. The film's strain energy is that of its atoms as they stand, with the guest taken away, over the untouched film. Its lasting change compares the last site with the first, each emptied and relaxed. Two of the film's atoms count as bonded up to 0.33 Å over their covalent radii's sum, unless both are Si, Ge, B or P and they share two or more N, O or C neighbours. A bond is listed as broken or made only if their distance also changes by over 0.5 Å, and a metal's contacts with metals, Si or Ge aren't listed.", "this_charge's_mean_energy_over_the_stablest_at_mid-gap_eV": {"r²SCAN": 0.57, "HSE06": 0.47}, "mean_barrier_eV": {"r²SCAN": 3.58, "r²SCAN+rVV10": 3.52, "PBEsol": 2.94, "HSE06": 3.74, "DD-PBE0": 3.58}, "methods_spread_percent_of_r²SCAN's": 22, "methods_agree_on_the_cells'_order": true, "rates": {"about": "log₁₀ of the rate a second of such a move, from each method's mean barrier, with an assumed prefactor of 10¹³ a second, no field, and the film and the charge unchanged. An error of 0.2 eV is 1.5 powers of ten at 400 °C.", "100 °C": {"r²SCAN": -35.4, "r²SCAN+rVV10": -34.5, "PBEsol": -26.7, "HSE06": -37.5, "DD-PBE0": -35.4, "r²SCAN's_slowest_and_fastest_cells": [-43.3, -29.8]}, "400 °C": {"r²SCAN": -13.8, "r²SCAN+rVV10": -13.4, "PBEsol": -9.0, "HSE06": -15.0, "DD-PBE0": -13.8, "r²SCAN's_slowest_and_fastest_cells": [-18.2, -10.8]}}, "by_cell": {"cell 1": {"search": "155 pulls (50 of them drawing together atoms of the film that had lost a bond) and 3 bands met 171 sites and 6 converged saddles, in 11,204 force calls, of which the last 8,311 gained little or nothing.", "barrier_eV": {"r²SCAN+rVV10": 4.09, "PBEsol": 3.31, "HSE06": 4.31, "DD-PBE0": 4.13}, "r²SCAN": {"lowest_site": {"film's_bonds_changed": {"broken": {"Ge–Se": 3, "Se–Se": 2}, "made": {"Ge–Se": 3}}, "neighbours_Å": "Se 2.28, Se 2.38, Se 2.42, Se 2.45, Se 2.69", "guest's_Bader_charge_e": 1.47, "cell's_moment_μB": 1.0, "film's_strain_energy_eV": 5.39, "atoms_within_3.6_Å_of_the_guest_xyz": "Se -2.13 -0.05 0.81; Se 0.53 -2.32 0.16; Se -0.44 0.13 -2.38; Se 0.49 2.35 0.51; Se 2.30 0.13 1.39; Ge -1.99 -2.49 -0.23"}, "highest_top": {"distance_from_the_lowest_site_Å": 6.1, "film's_bonds_changed_since_then": {"broken": {"Ge–Se": 3}, "made": {"Ge–Se": 1, "Se–Se": 2}}, "neighbours_Å": "Se 2.32, Se 2.43, Se 2.44, Se 2.47, Se 2.69, Se 2.69", "guest's_Bader_charge_e": 1.42, "cell's_moment_μB": 1.0, "guest's_Hirshfeld_moment_μB": 0.13, "highest_filled_level": {"share_on_the_guest": 0.08}, "lowest_empty_level": {"share_on_the_guest": 0.24}, "film's_strain_energy_eV": 8.14, "atoms_within_3.6_Å_of_the_guest_xyz": "Se 0.15 1.61 1.66; Se -2.28 0.15 -0.83; Se -0.23 1.22 -2.10; Se 1.14 -2.13 -0.48; Se -1.12 -1.94 1.48; Se 2.37 1.06 -0.73; Ge -2.33 1.83 1.09; Ge 2.60 -1.02 -2.02; Ge -1.50 -3.03 -0.94"}, "hops": [{"top_eV": 1.22, "top_is": "the highest point of a pull or a band, as no saddle converged", "neighbours_at_the_top_Å": "Se 2.32, Se 2.39, Se 2.40, Se 2.42, Se 2.73", "next_site_eV": 0.42, "neighbours_there_Å": "Se 2.31, Se 2.32, Se 2.33, Se 2.40", "guest_moves_Å": 2.5, "film's_largest_move_Å": 4.2, "lesser_sites_passed": 4}, {"top_eV": 3.07, "top_is": "the highest point of a pull or a band, as no saddle converged", "neighbours_at_the_top_Å": "Se 2.41, Se 2.44, Se 2.48, Se 2.75, Se 2.88, Se 3.11", "next_site_eV": 2.09, "neighbours_there_Å": "Se 2.24, Se 2.33, Se 2.37, Se 2.72, Se 2.78", "guest_moves_Å": 2.2, "film's_largest_move_Å": 1.5}, {"top_eV": 3.04, "top_is": "the highest point of a pull or a band, as no saddle converged", "neighbours_at_the_top_Å": "Se 2.32, Se 2.33, Se 2.52, Se 2.61, Se 2.70, Se 3.13", "next_site_eV": 1.88, "neighbours_there_Å": "Se 2.30, Se 2.33, Se 2.38, Se 2.56, Se 3.27", "guest_moves_Å": 1.3, "film's_largest_move_Å": 2.0}, {"top_is": "the highest point of a pull or a band, as no saddle converged", "neighbours_at_the_top_Å": "Se 2.32, Se 2.43, Se 2.44, Se 2.47, Se 2.69, Se 2.69", "next_site_eV": 2.79, "neighbours_there_Å": "Se 2.40, Se 2.54, Se 2.55, Se 2.56, Se 2.61, Se 2.76, Ge 2.91", "guest_moves_Å": 3.6, "film's_largest_move_Å": 3.0, "lesser_sites_passed": 1}, {"top_eV": 4.01, "top_is": "the highest point of a pull or a band, as no saddle converged", "neighbours_at_the_top_Å": "Se 2.42, Se 2.43, Se 2.53, Se 2.58, Se 2.78, Se 3.36", "next_site_eV": 2.54, "neighbours_there_Å": "Se 2.32, Se 2.48, Se 2.54, Se 2.60, Se 2.72, Se 2.77", "guest_moves_Å": 1.0, "film's_largest_move_Å": 1.3}, {"top_eV": 4.16, "neighbours_at_the_top_Å": "Se 2.29, Se 2.40, Se 2.42, Se 2.68, Se 2.95", "next_site_eV": 3.75, "neighbours_there_Å": "Se 2.23, Se 2.48, Se 2.48, Se 2.48, Se 2.75", "guest_moves_Å": 3.3, "film's_largest_move_Å": 2.8, "lesser_sites_passed": 3}], "film's_bonds_changed_at_the_end": {"broken": {"Ge–Se": 7, "Se–Se": 1}, "made": {"Ge–Ge": 2, "Ge–Se": 3, "Se–Se": 3}}, "lasting_change_in_the_film_eV": 1.97}}, "cell 2": {"search": "455 pulls (186 of them drawing together atoms of the film that had lost a bond) and 17 bands met 451 sites and 11 converged saddles, in 32,376 force calls, of which the last 4,895 gained little or nothing.", "barrier_eV": {"r²SCAN": 3.4, "r²SCAN+rVV10": 3.37, "PBEsol": 2.98, "HSE06": 3.47, "DD-PBE0": 3.36}, "r²SCAN": {"lowest_site": {"film's_bonds_changed": {"broken": {"Ge–Se": 6, "Se–Se": 1}, "made": {"Ge–Ge": 2, "Ge–Se": 3}}, "neighbours_Å": "Se 2.35, Se 2.40, Se 2.43, Se 2.47, Se 2.79", "guest's_Bader_charge_e": 1.43, "cell's_moment_μB": 1.0, "guest's_Hirshfeld_moment_μB": 0.69, "film's_strain_energy_eV": 3.83, "atoms_within_3.6_Å_of_the_guest_xyz": "Se -2.12 -0.68 -0.74; Se 0.91 1.29 -1.80; Se -0.59 1.49 1.83; Se 0.75 -2.34 -0.20; Se 2.39 0.38 1.38; Ge 2.71 1.99 -0.36; Ge 2.94 -1.75 0.42"}, "highest_top": {"distance_from_the_lowest_site_Å": 6.8, "film's_bonds_changed_since_then": {"broken": {"Ge–Se": 5, "Ge–Ge": 1}, "made": {"Ge–Se": 5}}, "neighbours_Å": "Se 2.26, Se 2.45, Se 2.60, Se 2.63, Se 2.68", "guest's_Bader_charge_e": 1.37, "cell's_moment_μB": 1.0, "guest's_Hirshfeld_moment_μB": 0.87, "lowest_empty_level": {"share_on_the_guest": 0.33}, "film's_strain_energy_eV": 5.14, "atoms_within_3.6_Å_of_the_guest_xyz": "Se -1.28 0.52 -1.79; Se 1.95 0.40 1.43; Se -1.06 -1.99 1.31; Se 1.00 -1.97 -1.43; Se -0.83 2.26 1.18"}, "hops": [{"top_eV": 2.04, "top_is": "the highest point of a pull or a band, as no saddle converged", "neighbours_at_the_top_Å": "Se 2.37, Se 2.39, Se 2.48, Se 2.50, Se 2.74", "next_site_eV": 0.13, "neighbours_there_Å": "Se 2.37, Se 2.40, Se 2.41, Se 2.48, Se 2.77", "guest_moves_Å": 0.0, "film's_largest_move_Å": 2.0}, {"top_eV": 2.01, "neighbours_at_the_top_Å": "Se 2.23, Se 2.36, Se 2.56, Ge 2.63, Se 2.64, Ge 3.04", "next_site_eV": 1.03, "neighbours_there_Å": "Se 2.23, Se 2.49, Se 2.54, Se 2.54, Ge 2.64, Se 2.98", "guest_moves_Å": 2.7, "film's_largest_move_Å": 4.0, "lesser_sites_passed": 3}, {"top_eV": 3.2, "neighbours_at_the_top_Å": "Se 2.24, Ge 2.53, Se 2.56, Se 2.61, Se 2.82, Ge 3.13", "next_site_eV": 0.94, "neighbours_there_Å": "Se 2.22, Se 2.45, Se 2.55, Se 2.56, Se 2.69, Se 3.23", "guest_moves_Å": 0.8, "film's_largest_move_Å": 1.4, "lesser_sites_passed": 1}, {"top_eV": 3.4, "neighbours_at_the_top_Å": "Se 2.26, Se 2.45, Se 2.60, Se 2.63, Se 2.68", "next_site_eV": 1.28, "neighbours_there_Å": "Se 2.27, Se 2.36, Se 2.55, Ge 2.57, Se 2.78, Se 2.82", "guest_moves_Å": 5.0, "film's_largest_move_Å": 4.6, "lesser_sites_passed": 7}, {"top_eV": 3.01, "top_is": "the highest point of a pull or a band, as no saddle converged", "neighbours_at_the_top_Å": "Se 2.36, Se 2.43, Se 2.51, Se 2.54, Se 2.71, Ge 2.84", "next_site_eV": 0.74, "neighbours_there_Å": "Se 2.26, Se 2.47, Ge 2.53, Se 2.60, Se 2.76, Se 2.92", "guest_moves_Å": 2.6, "film's_largest_move_Å": 1.4, "lesser_sites_passed": 4}, {"top_eV": 2.24, "neighbours_at_the_top_Å": "Se 2.30, Se 2.48, Se 2.49, Ge 2.55, Se 2.66, Se 2.90, Ge 3.19", "next_site_eV": 1.79, "neighbours_there_Å": "Se 2.26, Se 2.44, Se 2.45, Ge 2.55, Se 2.61", "guest_moves_Å": 1.8, "film's_largest_move_Å": 1.1}], "film's_bonds_changed_at_the_end": {"broken": {"Ge–Se": 4, "Ge–Ge": 1}, "made": {"Ge–Se": 5}}, "lasting_change_in_the_film_eV": 0.1}}, "cell 3": {"search": "456 pulls (191 of them drawing together atoms of the film that had lost a bond) and 16 bands met 389 sites and 8 converged saddles, in 30,367 force calls, of which the last 8,205 gained little or nothing.", "barrier_eV": {"r²SCAN": 3.17, "r²SCAN+rVV10": 3.1, "PBEsol": 2.53, "HSE06": 3.43, "DD-PBE0": 3.25}, "r²SCAN": {"lowest_site": {"film's_bonds_changed": {"broken": {"Ge–Se": 5, "Se–Se": 1}, "made": {"Ge–Se": 4}}, "neighbours_Å": "Se 2.22, Se 2.46, Se 2.48, Se 2.61, Ge 2.69", "guest's_Bader_charge_e": 1.33, "cell's_moment_μB": 1.0, "guest's_Hirshfeld_moment_μB": 0.84, "lowest_empty_level": {"share_on_the_guest": 0.44}, "film's_strain_energy_eV": 3.96, "atoms_within_3.6_Å_of_the_guest_xyz": "Se 1.41 -0.41 -1.67; Se -0.77 2.32 0.24; Se -0.78 -1.95 1.32; Se 1.82 0.43 1.81; Ge -2.32 -0.54 -1.26; Ge 0.56 2.49 2.19; Ge 0.97 -1.61 2.86"}, "highest_top": {"distance_from_the_lowest_site_Å": 9.3, "film's_bonds_changed_since_then": {"broken": {"Ge–Se": 7}, "made": {"Ge–Se": 7}}, "neighbours_Å": "Se 2.23, Se 2.52, Se 2.67, Se 2.69, Se 2.73, Se 3.15", "guest's_Bader_charge_e": 1.34, "cell's_moment_μB": 1.0, "guest's_Hirshfeld_moment_μB": 0.71, "film's_strain_energy_eV": 5.13, "atoms_within_3.6_Å_of_the_guest_xyz": "Se 1.69 1.46 0.03; Se -1.08 -0.16 -2.27; Se -0.47 -0.63 2.55; Se -1.95 1.84 0.24; Se -0.02 -2.73 -0.10; Se 2.28 -1.30 -1.75; Ge -2.02 -2.12 -1.42; Ge -1.66 -2.54 1.67"}, "hops": [{"top_eV": 1.67, "top_is": "the highest point of a pull or a band, as no saddle converged", "neighbours_at_the_top_Å": "Se 2.34, Se 2.42, Se 2.46, Se 2.48, Se 2.67", "next_site_eV": 0.36, "neighbours_there_Å": "Se 2.25, Se 2.44, Se 2.45, Se 2.54, Se 2.68", "guest_moves_Å": 1.5, "film's_largest_move_Å": 2.8, "lesser_sites_passed": 3}, {"top_eV": 2.56, "top_is": "the highest point of a pull or a band, as no saddle converged", "neighbours_at_the_top_Å": "Se 2.40, Se 2.43, Se 2.44, Se 2.48, Se 2.74, Ge 2.97", "next_site_eV": 0.52, "neighbours_there_Å": "Se 2.33, Se 2.44, Se 2.47, Se 2.53, Se 2.54", "guest_moves_Å": 3.2, "film's_largest_move_Å": 3.7, "lesser_sites_passed": 5}, {"top_eV": 2.0, "neighbours_at_the_top_Å": "Se 2.38, Se 2.45, Se 2.48, Se 2.66, Se 2.71, Se 2.74, Ge 2.90", "next_site_eV": 0.24, "neighbours_there_Å": "Se 2.30, Se 2.35, Se 2.36, Se 2.40", "guest_moves_Å": 1.5, "film's_largest_move_Å": 2.5, "lesser_sites_passed": 12}, {"top_eV": 1.85, "top_is": "the highest point of a pull or a band, as no saddle converged", "neighbours_at_the_top_Å": "Se 2.27, Se 2.37, Se 2.46, Se 2.47, Se 3.07", "next_site_eV": 0.46, "neighbours_there_Å": "Se 2.33, Se 2.37, Se 2.52, Se 2.52, Se 2.66", "guest_moves_Å": 1.1, "film's_largest_move_Å": 1.5, "lesser_sites_passed": 2}, {"top_eV": 2.39, "neighbours_at_the_top_Å": "Se 2.35, Se 2.45, Se 2.47, Se 2.62, Se 2.65, Ge 2.96, Se 3.24", "next_site_eV": 0.76, "neighbours_there_Å": "Se 2.24, Se 2.44, Se 2.47, Se 2.53, Se 2.76", "guest_moves_Å": 2.5, "film's_largest_move_Å": 4.2, "lesser_sites_passed": 7}, {"top_eV": 3.17, "neighbours_at_the_top_Å": "Se 2.23, Se 2.52, Se 2.67, Se 2.69, Se 2.73, Se 3.15", "next_site_eV": 1.6, "neighbours_there_Å": "Se 2.24, Se 2.24, Se 2.48, Se 2.52, Se 3.41", "guest_moves_Å": 3.7, "film's_largest_move_Å": 3.0, "lesser_sites_passed": 4}], "film's_bonds_changed_at_the_end": {"broken": {"Ge–Se": 8}, "made": {"Ge–Se": 9}}, "lasting_change_in_the_film_eV": 0.51}}}, "doubts": ["Some of these results are doubtful; see the notes after them."], "notes_on_the_results": {"doubts": ["At the lowest site in cell 1, in PBEsol, a hole lies in the film, or in a new bond between its anions.", "At the lowest site in cell 1, in r²SCAN, r²SCAN+rVV10, HSE06 and DD-PBE0, much of the spin lies in the film, away from the guest.", "The highest top in cell 1 is the highest point of a pull or a band, as no saddle converged, so it's rough.", "At the lowest site in cell 1, the guest binds to or undoes a flaw of the cell's own (Ge with 2 bonds, Se with 3 bonds), which may hold some of the charge, and may be rarer in a real film.", "In cell 1 the guest leaves the film damaged, so a lower way probably exists, which may be a collective one.", "At the lowest site in cell 2, the guest binds to or undoes a flaw of the cell's own (Ge with 3 bonds), which may hold some of the charge, and may be rarer in a real film.", "At the lowest site in cell 3, the guest binds to or undoes a flaw of the cell's own (Se with 1 bonds, Se with 3 bonds), which may hold some of the charge, and may be rarer in a real film.", "In cell 3 the guest leaves the film damaged, so a lower way probably exists, which may be a collective one."]}, "run_times": ["further relaxations at one charge, in r²SCAN at the searches' cutoff, in our DFT code, 3 runs (103 atoms): 303 to 342 s each on one H100.", "a stretch of the search for hops, in r²SCAN at the searches' cutoff, in our DFT code, 8 runs (103 atoms): 859 to 4,240 s each on one H100.", "searches for saddles and their ends with a learned potential, and not DFT, 6 runs (103 atoms): 799 to 1,022 s each on one shared H100.", "single points in r²SCAN, with the search for lower states, in our DFT code, 12 runs (102 to 103 atoms): 508 to 4,985 s each on 8 vCPUs (AMD EPYC 9755).", "single points in r²SCAN, then r²SCAN+rVV10, then PBEsol, with the search for lower states, in our DFT code, 7 runs (103 atoms): 598 to 1,259 s each on 8 vCPUs (AMD EPYC 9755).", "single points in HSE06, then DD-PBE0, with the search for lower states, in our DFT code, 7 runs (103 atoms): 48 to 89 s each on one H100.", "relaxations of the film with the guest taken out, in r²SCAN at the searches' cutoff, in our DFT code, 3 runs (102 atoms): 910 to 1,174 s each on 4 vCPUs (AMD EPYC 9755).", "bands that could complete a lower chain, in r²SCAN at the searches' cutoff, in our DFT code (103 atoms): 168 s on one H100."]}